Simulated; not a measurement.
{"formula": "Sr2CrSbO6", "space_group": "I4/m", "property": "altermagnetism and spin splitting", "method": {"name": "r²SCAN+U (U = 1 eV on Cr)", "program": "dft", "known_error": "Its classing of a given order agreed with a second analysis for all 137 antiferromagnets in our tests, so it is as sure as the calculated order and structure."}, "notes": ["The values leave out spin–orbit coupling.", "The remaining notes are on the crystal's structure and ground state.", "In our tests on oxides, the gap in r²SCAN with a U missed measured ones by 0.5 eV on average, and was about as often too wide as too narrow.", "r²SCAN+U can choose the wrong magnetic order, or give one to a crystal that really has none."], "structure": {"cell": {"a": 5.545, "c": 7.963}, "sites": [["Sr", "4d", 0, 0.5, 0.25], ["Cr", "2a", 0, 0, 0], ["Sb", "2b", 0, 0, 0.5], ["O", "4e", 0, 0, 0.2514], ["O", "8h", 0.2138, 0.289, 0]], "relaxed_in": "r²SCAN+U (U = 1 eV on Cr)", "starting_structure": "a calculated one from the Materials Project"}, "values": {"is_altermagnet": false, "largest_spin_moment_within_a_sphere_μB": 2.43}, "measured": ["Measured on Sr2CrSbO6 (P-1): ordered moment 2.368 μB (for Cr, 2 K, neutron powder diffraction)."], "ground_state": {"method": "r²SCAN+U", "program": "dft", "energy_above_hull_meV_per_atom": 0, "magnetic_order": "antiferromagnetic"}, "notes_on_the_results": {"notes": ["In the calculated order, spins are parallel out to 5.55 Å, and opposed in all of the Cr–Cr pairs at 5.59 Å and in none at 7.84 Å. The real crystal's pattern can be another.", "It isn't an altermagnet, since a translation takes one spin's atoms to the other's, which makes the two spins' bands the same at every k-point. None of the orders that were searched is one."]}}